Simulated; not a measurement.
{"material": "amorphous SiO₂/largely crystalline HfO₂ with an oxide layer of 50% Ba and 50% La, at 3.6×10¹⁴ cations/cm²", "family": "thinner and thicker dipole layers between amorphous silica and largely crystalline hafnia", "design": {"dopant": "La", "codopant": "Ba", "share": 50, "cations": 4}, "added_cations_1e14_per_cm2": {"Ba": 1.81, "La": 1.81}, "method": "Learned potentials made this structure. NEP89 quenched the two films, and PET-MAD relaxed them, and then, with every mass set to 25 u, melted the middle of the stack at 5000 K, held it at 3200 K for 4.5 ps, cooled it to 1400 K in 9 ps and then to 100 K, and relaxed it. r²SCAN at 500 eV (PAW, Γ point, dipole correction) then relaxed it for up to 12 steps, towards 0.12 eV/Å. Atoms tagged 0 stayed where the potentials put them, and those tagged 2 moved as one body. The undoped stacks' and crystalline oxides' values were calculated beforehand in the DFT code, with the same PAW files. A threshold shift is the vacuum step of a blank, which is the same stack with a layer of HfO₂, less this stack's. The blank's layer has as many cations as this one. What HSE06 adds to the blank is taken from a blank with eight. No cell was tested for whether bonds still join the silica to the hafnia.", "check_against_measurements": "At this dose the method failed its check. With La, Al and Y, mean shifts from the blank were 0.165 V off, where predicting no shift gives 0.166, though the three came out in the measured order. From the stack with no layer, which wasn't the check's zero, they were 0.05 V off. The measured values were interpolated or scaled from other doses, and the other elements and quantities are unchecked at this one. No measured shift was compared for Ba. Measured with La alone, in other stacks: −55 mV for each 10¹⁴/cm² (Suarez-Segovia et al., IEEE Electron Device Letters), and −0.35 V from a cap of unknown dose (Sato et al., VLSI Symposium 2008).", "limits": "There is no silicon channel, gate metal or fixed charge, and the layer was put at the interface by hand. The potentials have no explicit long-range electrostatics. PET-MAD's energies favour large dipoles more than r²SCAN's do, so it probably exaggerates differences between layers. The slab's free faces can set its gap. The melt's height is fixed by an assumed volume for each oxide, which the added thickness mostly repeats.", "note": "This is one small glass. Its step scatters from glass to glass by 0.6 to 1.2 V, depending on the layer, so only the mean of many is a prediction. A state's shares are as the DFT code divides it among the atoms, and another division would give other shares.", "zero_of_the_shifts": "The blank only adds HfO₂ to HfO₂, which should shift nothing, yet its vacuum step lies 0.21 ± 0.05 V from that of the stack with no layer, for an unknown cause. So the zero of these shifts is unsure by about that much, and those from the blank were mostly more negative than the measured ones.", "threshold_shift_of_all_cells_V": {"mean": -0.642, "standard_error": 0.069, "cells": 128, "mean_from_the_stack_with_no_layer": -0.429}, "r2SCAN": {"vacuum_step_hafnia_less_silica_eV": -1.546, "slab_gap_eV": 3.858, "highest_filled_state_shares": {"Si": 0.02, "O": 0.93, "Hf": 0.0, "La": 0.03, "Ba": 0.02}, "lowest_empty_state_shares": {"Si": 0.0, "O": 0.39, "Hf": 0.6, "La": 0.0, "Ba": 0.0}, "threshold_shift_V": 0.2, "largest_force_left_eV_per_angstrom": 0.315, "dopants": {"Ba": {"effective_coordination_number": 5.35, "oxygen_bond_angstrom": 2.719, "share_of_its_oxygens_on_Si": 0.64, "share_of_its_oxygens_on_Hf": 0.5}, "La": {"effective_coordination_number": 4.31, "oxygen_bond_angstrom": 2.361, "share_of_its_oxygens_on_Si": 0.56, "share_of_its_oxygens_on_Hf": 0.56}}, "Si_O_Si_bridges": 43, "oxygens_on_one_Si": 10, "O_O_bonds": 0}, "structure_from_the_learned_potentials": {"cell_angstrom": [10.5, 10.5, 28.0], "elements": "Si O Si O O Si Si O Si O O O O Si O Si O O O O Si O Si O O Si Si Si O O O O Si O O Si O O O Si O O O Si O Si O O O O O O O Si Si O O O O O O O Si Si Si O Si O O Si O O Hf Hf Hf Hf Hf O O O Hf Hf O Hf Hf O O O O O O Hf O O O O O O Hf Hf O Hf O O O O O O Hf O O O Hf O Hf O Hf Hf O O O O O Hf O Hf O O O O O Hf Hf O Hf Hf O O O O O O O O La Ba Ba O O O La O O", "tags": "111100101001000000000101111000010101001010100010101100110001111111110011222122222111221121121212111112121112121222121121221212121221122121112122111111111", "positions_angstrom": [[7.938, 5.217, 8.717], [6.576, 7.189, 15.366], [2.289, 1.603, 13.526], [2.83, 3.092, 14.003], [0.617, 8.298, 5.742], [5.634, 7.336, 8.422], [4.238, 3.227, 14.928], [6.863, 6.361, 8.872], [8.249, 9.614, 11.303], [8.092, 10.269, 7.818], [0.619, 5.64, 5.878], [5.191, 7.969, 9.851], [3.835, 1.949, 5.252], [0.667, 4.243, 6.708], [4.625, 6.351, 7.596], [8.202, 0.136, 6.224], [4.425, 3.103, 7.493], [7.179, 9.641, 5.412], [0.771, 4.534, 8.306], [8.822, 2.155, 8.452], [4.677, 1.736, 8.331], [5.21, 2.06, 14.454], [8.435, 2.931, 7.085], [1.071, 8.598, 10.292], [9.068, 8.374, 10.69], [6.191, 5.617, 15.514], [3.66, 0.708, 10.727], [1.352, 7.004, 6.338], [7.817, 1.752, 6.101], [5.42, 7.312, 5.25], [9.778, 3.491, 6.386], [0.305, 0.558, 10.29], [3.579, 0.453, 5.894], [7.132, 2.808, 11.892], [2.006, 3.444, 6.275], [5.315, 8.757, 11.284], [9.753, 10.49, 5.743], [1.272, 7.04, 7.971], [4.51, 8.212, 12.514], [5.799, 8.831, 5.816], [4.969, 10.324, 10.96], [2.869, 7.014, 5.789], [3.106, 1.098, 12.216], [7.788, 0.97, 8.867], [6.238, 1.427, 8.655], [0.658, 9.84, 6.24], [8.249, 4.532, 10.138], [2.009, 0.063, 5.685], [9.263, 6.033, 8.225], [0.725, 9.852, 7.849], [7.936, 0.331, 10.308], [9.646, 2.571, 11.278], [3.978, 0.544, 7.473], [3.627, 3.347, 6.097], [0.011, 7.726, 11.145], [2.677, 10.388, 9.739], [5.976, 8.555, 7.409], [4.214, 4.76, 5.498], [7.401, 4.099, 7.608], [0.108, 7.766, 12.748], [6.884, 8.997, 11.891], [4.017, 1.986, 9.804], [8.429, 3.672, 11.5], [0.285, 6.008, 8.803], [10.232, 1.158, 11.67], [4.93, 4.761, 14.848], [1.165, 9.954, 9.444], [8.875, 4.463, 12.836], [4.566, 9.791, 5.334], [4.319, 6.324, 5.994], [0.722, 1.391, 12.998], [0.24, 6.258, 10.41], [6.803, 4.304, 21.218], [9.391, 2.551, 22.317], [4.14, 9.553, 22.309], [2.426, 4.377, 17.49], [9.393, 9.55, 22.314], [8.244, 0.804, 22.742], [5.394, 6.052, 20.733], [2.672, 6.053, 20.929], [1.557, 4.304, 21.22], [4.888, 6.145, 18.703], [2.276, 0.665, 14.88], [10.396, 2.514, 18.606], [9.39, 6.05, 22.316], [5.434, 4.306, 22.693], [9.157, 7.836, 18.897], [1.286, 4.285, 19.133], [0.184, 7.806, 22.683], [6.458, 7.718, 18.96], [6.52, 2.496, 17.07], [1.557, 7.804, 21.213], [3.481, 6.138, 17.094], [8.242, 4.304, 22.744], [3.748, 2.989, 16.496], [0.183, 4.299, 22.69], [7.489, 4.627, 15.365], [3.958, 0.97, 18.461], [2.354, 7.841, 17.137], [2.416, 0.843, 17.129], [3.61, 9.51, 16.89], [6.806, 7.799, 21.214], [1.298, 0.822, 19.03], [2.67, 2.556, 20.933], [1.21, 7.824, 18.865], [6.452, 0.811, 19.07], [6.589, 4.178, 19.132], [0.145, 2.546, 20.734], [5.244, 2.577, 18.623], [7.924, 6.05, 20.923], [8.75, 6.084, 17.136], [5.391, 2.562, 20.733], [6.807, 0.804, 21.215], [2.67, 9.554, 20.921], [10.309, 9.543, 18.607], [5.433, 0.805, 22.681], [7.817, 0.788, 17.138], [5.032, 9.632, 18.556], [8.244, 7.796, 22.742], [9.031, 2.616, 17.012], [7.919, 2.555, 20.928], [2.993, 7.807, 22.74], [1.304, 2.61, 17.111], [4.14, 2.555, 22.319], [9.292, 4.285, 18.901], [1.554, 0.803, 21.215], [9.223, 0.754, 18.686], [2.993, 0.802, 22.74], [6.077, 5.582, 17.165], [0.142, 9.555, 20.729], [5.434, 7.804, 22.686], [7.688, 7.835, 17.344], [7.815, 4.199, 17.478], [2.993, 4.307, 22.75], [4.142, 6.054, 22.319], [10.258, 6.076, 18.628], [5.393, 9.549, 20.726], [1.404, 7.924, 15.382], [0.966, 5.77, 17.032], [3.975, 4.263, 18.835], [0.149, 6.049, 20.736], [3.932, 7.912, 18.834], [0.184, 0.799, 22.688], [7.916, 9.551, 20.932], [7.448, 2.59, 14.081], [10.267, 5.763, 14.389], [5.204, 9.462, 14.506], [9.008, 9.304, 16.873], [6.422, 9.598, 17.085], [8.126, 0.657, 15.198], [0.15, 9.625, 14.705], [9.241, 10.478, 12.362], [1.022, 9.887, 16.994]]}, "structure_after_r2SCAN": {"cell_angstrom": [10.5, 10.5, 28.0], "elements": "Si O Si O O Si Si O Si O O O O Si O Si O O O O Si O Si O O Si Si Si O O O O Si O O Si O O O Si O O O Si O Si O O O O O O O Si Si O O O O O O O Si Si Si O Si O O Si O O Hf Hf Hf Hf Hf O O O Hf Hf O Hf Hf O O O O O O Hf O O O O O O Hf Hf O Hf O O O O O O Hf O O O Hf O Hf O Hf Hf O O O O O Hf O Hf O O O O O Hf Hf O Hf Hf O O O O O O O O La Ba Ba O O O La O O", "tags": "111100101001000000000101111000010101001010100010101100110001111111110011222122222111221121121212111112121112121222121121221212121221122121112122111111111", "positions_angstrom": [[7.947, 5.238, 8.677], [6.156, 6.939, 15.071], [2.002, 1.416, 13.404], [2.41, 2.955, 13.863], [0.617, 8.298, 5.742], [5.634, 7.336, 8.422], [3.894, 3.078, 14.672], [6.863, 6.361, 8.872], [8.105, 9.463, 11.188], [8.092, 10.269, 7.818], [0.619, 5.64, 5.878], [5.098, 7.96, 9.798], [3.835, 1.949, 5.252], [0.667, 4.243, 6.708], [4.625, 6.351, 7.596], [8.202, 0.136, 6.224], [4.425, 3.103, 7.493], [7.179, 9.641, 5.412], [0.771, 4.534, 8.306], [8.822, 2.155, 8.452], [4.677, 1.736, 8.331], [4.849, 1.952, 14.111], [8.435, 2.931, 7.085], [0.947, 8.592, 10.293], [8.911, 8.263, 10.478], [5.737, 5.383, 15.161], [3.587, 0.633, 10.693], [1.352, 7.004, 6.338], [7.817, 1.752, 6.101], [5.42, 7.312, 5.25], [9.778, 3.491, 6.386], [0.251, 0.549, 10.218], [3.579, 0.453, 5.894], [6.907, 2.996, 11.681], [2.006, 3.444, 6.275], [5.194, 8.653, 11.26], [9.753, 10.49, 5.743], [1.272, 7.04, 7.971], [4.338, 8.037, 12.411], [5.799, 8.831, 5.816], [4.876, 10.26, 11.069], [2.869, 7.014, 5.789], [2.855, 0.987, 12.104], [7.788, 0.97, 8.867], [6.238, 1.427, 8.655], [0.658, 9.84, 6.24], [8.35, 4.58, 10.081], [2.009, 0.063, 5.685], [9.259, 6.057, 8.148], [0.725, 9.852, 7.849], [7.82, 0.251, 10.282], [9.336, 2.392, 11.18], [3.978, 0.544, 7.473], [3.627, 3.347, 6.097], [-0.156, 7.669, 11.003], [2.657, 10.28, 9.692], [5.976, 8.555, 7.409], [4.214, 4.76, 5.498], [7.401, 4.099, 7.608], [-0.14, 7.628, 12.597], [6.776, 8.838, 11.821], [3.986, 1.917, 9.801], [8.323, 3.689, 11.423], [0.267, 6.002, 8.748], [10.039, 1.043, 11.568], [4.417, 4.644, 14.491], [1.127, 9.926, 9.424], [8.917, 4.336, 12.769], [4.566, 9.791, 5.334], [4.319, 6.324, 5.994], [0.45, 1.34, 12.901], [0.212, 6.206, 10.357], [6.253, 3.931, 20.85], [8.841, 2.178, 21.949], [3.59, 9.18, 21.942], [1.942, 4.016, 17.179], [8.843, 9.177, 21.946], [7.694, 0.431, 22.374], [4.844, 5.678, 20.366], [2.122, 5.68, 20.561], [1.007, 3.931, 20.853], [4.402, 5.774, 18.344], [2.042, 0.413, 14.683], [9.894, 2.151, 18.212], [8.84, 5.676, 21.948], [4.884, 3.933, 22.325], [8.647, 7.489, 18.544], [0.742, 3.913, 18.77], [-0.366, 7.433, 22.315], [5.943, 7.369, 18.599], [6.048, 2.142, 16.745], [1.007, 7.431, 20.845], [3.004, 5.757, 16.768], [7.692, 3.931, 22.377], [3.447, 2.798, 16.239], [-0.367, 3.926, 22.323], [6.938, 4.297, 15.024], [3.473, 0.626, 18.136], [1.92, 7.482, 16.858], [1.94, 0.427, 16.855], [3.176, 9.15, 16.595], [6.256, 7.426, 20.847], [0.777, 0.442, 18.674], [2.12, 2.183, 20.565], [0.696, 7.426, 18.54], [5.945, 0.46, 18.711], [6.055, 3.85, 18.756], [-0.405, 2.173, 20.367], [4.72, 2.26, 18.251], [7.374, 5.676, 20.555], [8.235, 5.718, 16.835], [4.841, 2.189, 20.365], [6.257, 0.43, 20.847], [2.12, 9.181, 20.553], [9.797, 9.154, 18.247], [4.883, 0.432, 22.314], [7.281, 0.452, 16.814], [4.558, 9.255, 18.227], [7.694, 7.423, 22.374], [8.559, 2.249, 16.59], [7.369, 2.182, 20.56], [2.443, 7.434, 22.372], [0.889, 2.227, 16.764], [3.59, 2.182, 21.951], [8.775, 3.887, 18.529], [1.004, 0.43, 20.847], [8.733, 0.384, 18.305], [2.443, 0.429, 22.372], [5.602, 5.274, 16.808], [-0.408, 9.182, 20.361], [4.884, 7.431, 22.318], [7.206, 7.484, 16.965], [7.316, 3.855, 17.102], [2.443, 3.934, 22.382], [3.592, 5.681, 21.951], [9.747, 5.698, 18.246], [4.843, 9.176, 20.358], [1.161, 7.519, 15.008], [0.495, 5.398, 16.664], [3.436, 3.922, 18.568], [-0.401, 5.676, 20.368], [3.421, 7.538, 18.506], [-0.366, 0.426, 22.321], [7.366, 9.178, 20.565], [7.157, 2.349, 13.793], [11.003, 5.316, 13.672], [4.835, 9.5, 14.33], [8.569, 8.93, 16.46], [5.962, 9.249, 16.783], [7.343, 0.283, 14.855], [-0.26, 9.128, 14.437], [9.14, 10.273, 12.239], [0.609, 9.414, 16.686]]}, "run_times": ["melt and quench of 2 cells with the learned potential PET-MAD, 64 runs (153 atoms): 1,863 to 4,908 s each on 4 vCPUs (AMD EPYC, Intel Xeon).", "r²SCAN relaxation, 128 runs (153 atoms): 119 to 816 s each on 16 vCPUs (AMD EPYC, Intel Xeon).", "HSE06 single point, 4 runs (153 atoms): 329 to 444 s each on 16 vCPUs (AMD EPYC)."]}